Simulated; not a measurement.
{"formula": "BaRhTeO6", "space_group": "P312", "property": "band gap and magnetic moments under pressure", "method": {"name": "r²SCAN, from cells of slightly less and more volume with the shape and atoms relaxed, at 0 K", "program": "dft", "known_error": "In our tests of r²SCAN on nine mostly stiff crystals without moments, the gap's dE/d ln V was on average 1.0 eV from the measured one and its dE/dP 7 meV per GPa, though a soft crystal's error per GPa can be many times that, and those tests say nothing of a magnet's slopes."}, "notes": ["The slopes leave out spin–orbit coupling, which can change them.", "The remaining notes are on the crystal's structure and ground state.", "The magnetic orders were compared without spin–orbit coupling, which is strong on Rh, and can change which is lowest.", "r²SCAN can choose the wrong magnetic order, or give one to a crystal that really has none."], "caution": "Some of these results are doubtful; see the notes after them.", "values": {"gap_slope_with_pressure_meV_per_GPa": -3.7, "gap_slope_with_log_volume_eV": 0.34, "least_direct_gap_slope_with_log_volume_eV": 0.35, "log_moment_slope_with_log_volume": 0.12, "hydrostatic_bulk_modulus_GPa": 91.8}, "structure": {"cell": {"a": 5.238, "c": 5.807}, "sites": [["Ba", "1a", 0, 0, 0], ["Rh", "1d", "1/3", "2/3", 0.5], ["Te", "1f", "2/3", "1/3", 0.5], ["O", "6l", 0.3844, 0.0073, 0.6891]], "relaxed_in": "r²SCAN", "starting_structure": "a calculated one from the Alexandria database"}, "ground_state": {"method": "r²SCAN", "program": "dft", "energy_above_hull_meV_per_atom": 7, "band_gap_eV": 0.63, "band_gap_with_spin_orbit_eV": 0.62, "magnetic_order": "antiferromagnetic", "kind_of_order_is_decided_in_this_method": false}, "notes_on_the_results": {"notes": ["With 2% less and more volume (steps of 0.02 in ln V), and the shape and atoms relaxed, in the same magnetic order, the pressure changes by +1.92 and −1.76 GPa, which is a bulk modulus of 91.8 GPa. Each 1% of volume changes a by 0.19% and c by 0.61%.", "The r²SCAN gap changes by −6 meV when squeezed and by +8 meV when stretched, so dE/d ln V is 0.34 eV and dE/dP is −3.7 meV per GPa.", "The gap stays direct, so the least direct gap has nearly the same slope.", "The integral of the spin density's size, which is 0.12 μB per atom, changes by −0.23% when squeezed and by +0.23% when stretched, so d ln m/d ln V is 0.12.", "A slope of under 1 eV in the volume is within the method's error, so even its sign is unsure.", "The remaining notes are on the crystal's structure and ground state.", "The magnetic order is undecided, since the lowest states are too close to rank with confidence.", "The gap depends on the order: in r²SCAN and on the same k-points, another state, with a net moment of 1.0 μB per formula unit, has a gap that is 0.19 eV narrower.", "In its magnetic order, a distortion strains the crystal by up to 0.8% and shifts atoms by up to 0.07 Å, which is averaged out in the structure that is given.", "Without a U, the gap in r²SCAN of a compound with moments on an open d shell can be several times too narrow."]}, "run_times": {"this_property": ["r²SCAN relaxation in a fixed cell, 7 runs (36 atoms, 75 k-points, spin-polarised): from 2.0 min (5 steps) to 3.3 min (9 steps) on 16 vCPUs (AMD EPYC), summing to 20 min.", "r²SCAN single point with band energies, 3 runs (36 atoms, 75 k-points, spin-polarised): from 78 s (bands at 50 k-points) to 1.9 min (bands at 51 k-points) on 16 vCPUs (AMD EPYC), summing to 5.1 min.", "Together these used 6.6 vCPU-hours."]}}